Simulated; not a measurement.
{"formula": "CuBSe2", "space_group": "I-42d", "property": "vacancy", "of": {"defect": "Cu vacancy", "charge": 0}, "method": {"name": "r²SCAN supercell, relaxed in a fixed cell", "program": "dft", "known_error": "In 25 pure metals the vacancy's energy was 0.3 eV from the measured one on average and up to 1.1 eV off, and five vacancies other than O's in compounds with a gap were 0.2 to 1.1 eV too low; no alloy or metallic compound was checked, and of magnetic compounds only two oxides, whose O vacancies were 0.3 and 0.9 eV too high."}, "notes": ["It is in a supercell of 64 atoms that repeats every 10.6 Å.", "This functional tends to spread holes that may really be localised, with a distortion and a deep level, and no starting structure was made to localise one.", "Only the neutral defect was calculated, though in a crystal with a gap a charged one may cost less.", "The remaining notes are on the crystal's structure and ground state.", "r²SCAN puts Cu's and Ag's filled d levels too high, so such a compound's gap is typically 0.6 to 1.1 eV too narrow, and can close."], "caution": "Some of these results are doubtful; see the notes after them.", "structure": {"cell": {"a": 5.287, "c": 9.67}, "sites": [["Cu", "4a", 0, 0, 0], ["B", "4b", 0, 0, 0.5], ["Se", "8d", 0.2963, 0.25, 0.125]], "relaxed_in": "r²SCAN", "starting_structure": "a calculated one from the Materials Project"}, "values": {"formation_energy_with_its_atom_put_in_its_element_eV": -0.11, "the_same_with_no_atom_moved_eV": 0.14, "element_as": "fcc Cu (space group Fm-3m)", "change_of_net_moment_muB": null}, "ground_state": {"method": "r²SCAN", "program": "dft", "energy_above_hull_meV_per_atom": 42, "magnetic_order": "none"}, "notes_on_the_results": {"notes": ["Since its energy is below zero, the perfect crystal would give up some Cu to the element.", "Relaxing moves the nearest atoms: 4 Se by 0.10 Å inwards on average.", "It has no moment in this cell, where both spins share an odd number of electrons equally, though a lone vacancy would have at least one unpaired. The crystal's gap in r²SCAN is 1.71 eV, and the vacancy leaves 1.0 holes in the valence band or near it. Electrons or holes crowd the band of so small a cell, and an estimate of that, 0.22 eV, has been taken off the energy. Even so, the vacancy's energy can lie 0.5 eV from a lone one's.", "A learned potential (PET-OMat) gave DFT its first guess, and found no other low minimum by pushing the atoms around this vacancy."]}, "run_times": {"this_property": ["The learned potential PET-OMat, relaxations of a supercell with a vacancy (63 atoms, 1 defect position): 33 s on 16 vCPUs (AMD EPYC).", "r²SCAN relaxation in a fixed cell, 2 runs (9 k-points, 4 steps): 27 s (64 atoms) and 42 s (63 atoms) on 16 vCPUs.", "r²SCAN single point, 3 runs (63 atoms): from 19 s (16 k-points) to 60 s (9 k-points, spin-polarised) on 16 vCPUs, summing to 2.0 min.", "r²SCAN single point, 3 runs: from 9 s (8 atoms, 72 k-points) to 65 s (63 atoms, 9 k-points) on 4 vCPUs (AMD EPYC), summing to 84 s.", "Together these used 65 vCPU-minutes.", "Its runs, timed or not, include those on the perfect crystal, but not any shared ones behind its element's energy."]}}